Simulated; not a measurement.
{"formula": "C9H11N3O3S2", "space_group": "P-1", "property": "spin–orbit splittings at the band edges", "method": {"name": "r²SCAN with spin–orbit coupling", "program": "dft", "known_error": "In our tests on 11 semiconductors with no atom heavier than tellurium, r²SCAN's split-off energies were typically 5% under the measured ones (in Carrier and Wei, arXiv:cond-mat/0403409), while its gaps are usually too narrow, and its spin splittings have had only one test against measurement (Sakano et al., arXiv:1205.3005)."}, "notes": ["The bands, and so the gap, were made self-consistent with spin–orbit coupling, with no atom moved.", "The crystal has an inversion, which with time reversal keeps every level twofold, so no band's spins are split.", "Coordinates of k are in the reciprocal axes of the conventional cell.", "The remaining notes are on the crystal's structure and ground state.", "In a crystal of molecules, the gap in r²SCAN+rVV10 was typically 35 to 45% narrower than by G₀W₀ in our tests."], "values": {"r²SCAN_gap_without_the_coupling_eV": 3.39, "r²SCAN_gap_with_the_coupling_eV": 3.39, "valence_top_at": "zone-boundary point k = (0, 0, 0.5)", "conduction_bottom_at": "zone-boundary point k = (0.5, 0.5, 0)", "valence_spin_splitting_meV": 0, "valence_spin_splitting_coefficient_α_eV_Å": 0, "conduction_spin_splitting_meV": 0, "conduction_spin_splitting_coefficient_α_eV_Å": 0}, "structure": {"cell": {"a": 8.317, "b": 8.3, "c": 8.957, "alpha": 87.09, "beta": 74.63, "gamma": 64.71}, "sites": [["C", "2i", 0.0063, 0.2663, 0.464], ["C", "2i", 0.0167, 0.6905, 0.2863], ["C", "2i", 0.1014, 0.666, 0.1267], ["C", "2i", 0.1607, 0.2775, 0.4845], ["C", "2i", 0.2717, 0.6668, 0.0752], ["C", "2i", 0.2757, 0.7181, 0.3369], ["C", "2i", 0.3589, 0.6926, 0.1812], ["C", "2i", 0.3685, 1.0077, 0.8575], ["C", "2i", 0.4622, 0.0371, 0.2783], ["H", "2i", 0.0306, 0.6484, 0.048], ["H", "2i", 0.2453, 0.4696, 0.6834], ["H", "2i", 0.264, 0.9792, 0.8274], ["H", "2i", 0.3063, 0.1498, 0.8929], ["H", "2i", 0.3387, 0.6486, 0.952], ["H", "2i", 0.3546, 0.6124, 0.6513], ["H", "2i", 0.3339, 0.7424, 0.4233], ["H", "2i", 0.3536, 0.0173, 0.2469], ["H", "2i", 0.4043, 0.9344, 0.9574], ["H", "2i", 0.4934, 0.693, 0.1403], ["H", "2i", 0.493, 0.9628, 0.3793], ["O", "2i", 0.0762, 0.9164, 0.7044], ["O", "2i", 0.0979, 0.2599, 0.1749], ["O", "2i", 0.4754, 0.2974, 0.433], ["N", "2i", 0.1076, 0.7145, 0.3876], ["N", "2i", 0.147, 0.3046, 0.6351], ["N", "2i", 0.2409, 0.5915, 0.7073], ["S", "2i", 0.048, 0.757, 0.7059], ["S", "2i", 0.3593, 0.2729, 0.3405]], "relaxed_in": "r²SCAN+rVV10", "starting_structure": "a measured one from the Crystallography Open Database"}, "ground_state": {"method": "r²SCAN+rVV10", "program": "dft", "energy_above_hull_meV_per_atom": 263, "magnetic_order": "none"}, "notes_on_the_results": {"notes": ["Without the coupling, neither edge is a threefold level that lies clear of the other bands, so no split-off energy is given.", "The remaining notes are on the crystal's structure and ground state.", "Its volume ends 6% smaller than in the measured structure from which it began. The calculation leaves out thermal and zero-point expansion."]}, "run_times": {"this_property": ["r²SCAN single point, 2 runs (56 atoms): 13 s (3×3×3 k-mesh) and 38 s (100 k-points) on 16 vCPUs (Intel Xeon).", "r²SCAN single point with band energies, 2 runs (56 atoms, 3×3×3 k-mesh): 14 s (bands at 29 k-points) and 53 s (bands at 107 k-points) on 16 vCPUs (Intel Xeon).", "r²SCAN+SOC single point with band energies (56 atoms, 3×3×3 k-mesh, with a search for the band edges over many further k-points): 28 s on 16 vCPUs (Intel Xeon).", "Together these used 39 vCPU-minutes."]}}